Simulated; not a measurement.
{"formula": "Pb4Sn2Ta2O13", "space_group": "Imm2", "property": "relaxed structure and formation energy", "method": {"name": "r²SCAN", "program": "dft", "known_error": "On oxides and halides in our tests, it missed measured formation enthalpies by 0.07 eV per atom and volumes by 1% on average. Its competing phases and elements may have used any of our builds. Put on one zero, their energies agreed within 0.13 meV per atom in nine of ten, but about one magnetic run in fifty ended in another state."}, "notes": ["A learned potential took the relaxation's first steps, and DFT finished it. No distortion of lower symmetry was looked for, except any that an order of spins or orbitals brings, so the crystal may be unstable against one.", "The values with spin–orbit coupling rest on a further run, with no atom moved. All the others leave it out. In our tests on four compounds of Pb, formation energies lay 0.12 eV per atom below measured enthalpies on average without the coupling, and 0.03 below with it.", "The hull is built from a list of measured and predicted phases of these elements, in the same method. Most of those were relaxed by a learned potential and then loosely by DFT, which in a few left the potential's cell as it was.", "In our tests the cohesive energies of 22 transition metals missed by 0.4 eV per atom on average, and a compound carries its elements' errors in proportion.", "Without spin–orbit coupling, which lowers free atoms of Tl, Pb, Bi and Po, the cohesive energy is too high.", "A label such as Pb1 counts that element's sites, in the structure's order.", "Our list of phases has no other structure of this formula, so none was compared.", "The gap in r²SCAN is typically 20 to 30% too narrow, by our tests.", "With spin–orbit coupling a gap in r²SCAN is usually too narrow, so it needn't be nearer the real one than the gap without."], "values": {"formation_energy_eV_per_atom": -2.121, "energy_above_hull_meV_per_atom": 0, "cohesive_energy_eV_per_atom": 5.48, "band_gap_eV": 1.88, "gap_is_direct": false, "least_direct_gap_eV": 2.32, "density_g_per_cm3": 9.04, "volume_Å3_per_atom": 14.3, "magnetic_order": "none", "formation_energy_with_spin_orbit_eV_per_atom": -2.058, "band_gap_with_spin_orbit_eV": 1.75, "least_direct_gap_with_spin_orbit_eV": 2.2, "dimensions_of_bonding": 3, "is_polar": true, "nearest_neighbours_Å": {"Ta–O": 1.94, "Sn–O": 2.03, "Pb–O": 2.29}, "neighbours": {"Pb1": "7 O at 2.29 to 2.92 Å", "Pb2": "7 O (1 at 2.33 and 6 at 2.61 to 2.69 Å)", "Sn": "6 O at 2.03 to 2.08 Å [SnO₆ octahedron, angles 86 to 97°]", "Ta": "6 O (2 at 1.94, 1 at 1.97 and 3 at 2.02 Å) [TaO₆ octahedron, angles 85 to 93°]", "O1": "4 Pb (2 at 2.29 and 2 at 2.33 Å)", "O2 and O4": "2 Sn at 2.03 to 2.05 Å (131 to 133° apart) and 2 Pb at 2.61 to 2.65 Å", "O3": "2 Ta at 1.97 Å (147° apart) and 2 Pb at 2.92 Å", "O5": "2 Ta at 2.02 Å (137° apart) and 2 Pb at 2.58 Å", "O6 and O7": "1 Ta at 1.94 to 2.02 Å, 1 Sn at 2.07 to 2.08 Å (Ta–O–Sn 134 to 139°) and 2 Pb at 2.55 to 2.79 Å"}, "shortest_distances_of_other_pairs_Å": {"Pb–Pb": 3.63, "Pb–Ta": 3.67, "Sn–Sn": 3.72, "Sn–Ta": 3.75, "Pb–Sn": 3.75, "Ta–Ta": 3.76}, "lowest_mixture_of_other_formulas": [{"formula": "Pb14Ta10O39", "space_group": "Amm2", "share_of_atoms": 0.6, "formation_energy_eV_per_atom": -2.374, "structure_is_by_analogy": true}, {"formula": "SnO2", "space_group": "P4_2/mnm", "share_of_atoms": 0.2, "formation_energy_eV_per_atom": -1.869, "structure_is_from": "the Materials Project"}, {"formula": "Pb2SnO4", "space_group": "P4_2/mbc", "share_of_atoms": 0.2, "formation_energy_eV_per_atom": -1.538, "structure_is_from": "the Materials Project"}], "energy_above_that_mixture_meV_per_atom": -15}, "structure": {"cell": {"a": 7.469, "b": 7.531, "c": 10.68}, "sites": [["Pb", "4c", 0.2569, 0, 0], ["Pb", "4d", 0, 0.2522, 0.243], ["Sn", "4c", 0.2507, 0, 0.4904], ["Ta", "4d", 0, 0.2502, 0.7412], ["O", "2a", 0, 0, 0.1169], ["O", "2a", 0, 0, 0.4113], ["O", "2a", 0, 0, 0.7938], ["O", "2b", 0, 0.5, 0.0666], ["O", "2b", 0, 0.5, 0.6716], ["O", "8e", 0.1882, 0.3053, 0.8606], ["O", "8e", 0.1945, 0.2059, 0.6136]], "relaxed_in": "r²SCAN", "before_relaxation": {"source": "a guess, made by putting other elements into another crystal's structure, and relaxing or resizing it with learned potentials", "space_group": "Imm2", "cell": {"a": 7.483, "b": 7.518, "c": 10.661}, "sites": [["Pb", "4c", 0.2574, 0, 0], ["Pb", "4d", 0, 0.2532, 0.2441], ["Sn", "4c", 0.2503, 0, 0.4925], ["Ta", "4d", 0, 0.2508, 0.7434], ["O", "2a", 0, 0, 0.1169], ["O", "2a", 0, 0, 0.4123], ["O", "2a", 0, 0, 0.7956], ["O", "2b", 0, 0.5, 0.0697], ["O", "2b", 0, 0.5, 0.6747], ["O", "8e", 0.1879, 0.304, 0.8638], ["O", "8e", 0.1942, 0.2063, 0.6157]]}}, "notes_on_the_results": {"notes": ["Through its 7 O, Pb1 shares edges with 3 Pb, 2 Sn and 4 Ta, and corners with 3 Pb. Through its 7 O, Pb2 shares edges with 3 Pb, 4 Sn and 2 Ta, and corners with 3 Pb. Through its 6 O, Sn shares edges with 6 Pb, and corners with 2 Sn (Sn–O–Sn 131 to 133°) and 4 Ta. Through its 6 O, Ta shares edges with 6 Pb, and corners with 4 Sn and 2 Ta (Ta–O–Ta 137 to 147°).", "The formation energy is relative to fcc Pb, grey Sn, bcc Ta and O₂ molecules.", "The relaxed crystal is itself among the listed phases, one built by analogy with a form of Pb₄Sn₂Sb₂O₁₃.", "No moments survive from a start with parallel spins.", "The band gap is indirect, from the zone-boundary point k = (0.5, 0, 0.5) to Γ. The least direct gap lies at Γ. Here k is in the reciprocal axes of the conventional cell."]}, "run_times": {"relaxation_and_ground_state": ["The learned potential PET-MAD, first guess at the structure, which DFT may not use (21 atoms): 8 s on 4 vCPUs (AMD EPYC).", "r²SCAN single point, 3 runs (21 atoms): from 19 s (3×3×3 k-mesh) to 40 s (5×5×5 k-mesh) on 4 vCPUs (Intel Xeon), summing to 85 s.", "r²SCAN relaxation (21 atoms, 3×3×3 k-mesh, 6 steps): 33 s on 4 vCPUs (Intel Xeon).", "r²SCAN single point with band energies (21 atoms, 3×3×3 k-mesh, bands at 55 k-points): 17 s on 16 vCPUs (Intel Xeon).", "r²SCAN single point with band energies (21 atoms, 3×3×3 k-mesh, bands at 19 k-points): 32 s on 4 vCPUs (Intel Xeon).", "r²SCAN+SOC single point with band energies, 2 runs (21 atoms, 3×3×3 k-mesh): 25 s (bands at 11 k-points) and 25 s (with a search for the band edges over many further k-points) on 16 vCPUs (Intel Xeon).", "Together these used 28 vCPU-minutes."]}}